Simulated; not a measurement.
{"material": "amorphous Si₄₃N₃₁H₂₆ at 2.495 g/cm³", "nominal_atomic_percent": {"H": 26.0, "N": 31.0, "Si": 43.0}, "how_its_cells_were_made": "Learned potentials (NEPs) cooled 6 melts of about 123 atoms (starting temperature 3400 to 3800 K) at 7.4 to 120 K/ps, at the stated density. Of several coolings of each, the amorphous one of lowest energy was annealed by the learned potential PET-MAD. The amorphous ones were 5 from NEP89 and 1 from the NEP fitted to PBEsol. VASP, in r²SCAN+rVV10 without spin, then relaxed each glass's atoms at 0 K. Springs hindered gas molecules from forming while it was hot. The density is an input. So fast a quench leaves far more dangling bonds than a real film has, and the composition may really crystallise or unmix.", "cell": "Number 6 of 6. One cell's values scatter about the glass's.", "atoms_in_the_cell": {"H": 32, "N": 38, "Si": 53}, "structure": {"method": "A learned potential's quench, last relaxed in r²SCAN+rVV10 by our DFT code.", "cubic_cell_side_angstrom": 11.097, "positions_angstrom": {"H": [[10.49, 0.77, 8.51], [10.84, 3.96, 4.98], [1.8, 5.08, 4.53], [4.41, 4.82, 2.88], [4.97, 6.42, 1.22], [5.67, 4.63, 0.56], [5.18, 5.03, 5.01], [8.3, 1.13, 7.03], [5.39, 10.53, 4.94], [6.83, 6.99, 0.82], [10.28, 10.12, 5.89], [3.1, 5.49, 6.16], [3.09, 9.76, 1.25], [7.95, 10.45, 5.88], [9.53, 5.05, 8.82], [0.33, 7.56, 5.83], [6.58, 8.73, 3.74], [9.29, 2.72, 7.81], [10.63, 2.87, 10.41], [7.2, 0.87, 4.55], [10.69, 5.7, 3.78], [2.56, 5.52, 9.58], [10.81, 3.35, 7.65], [0.91, 5.42, 6.94], [9.36, 5.09, 6.85], [0.36, 4.98, 9.8], [1.39, 3.63, 6.08], [4.99, 0.54, 9.81], [0.24, 8.99, 0.47], [4.57, 8.44, 0.18], [4.73, 6.25, 10.27], [1.77, 8.88, 5.16]], "N": [[4.85, 6.64, 7.71], [1.18, 9.99, 8.43], [2.01, 2.83, 9.86], [0.0, 7.42, 8.48], [5.71, 0.88, 7.13], [2.71, 5.11, 8.66], [6.86, 6.57, 6.03], [9.91, 3.25, 7.2], [5.98, 3.71, 7.01], [10.03, 10.68, 1.84], [8.48, 3.98, 10.96], [6.9, 5.28, 9.12], [1.01, 9.27, 2.92], [8.51, 8.24, 7.74], [7.38, 10.63, 8.92], [8.94, 7.0, 10.41], [2.1, 8.09, 10.35], [8.85, 8.19, 4.88], [9.84, 9.66, 9.77], [7.65, 9.53, 0.39], [4.21, 7.88, 5.31], [3.48, 2.69, 7.29], [6.0, 9.11, 6.96], [0.6, 0.55, 10.84], [2.41, 7.71, 7.44], [9.57, 6.02, 6.49], [3.1, 0.05, 3.63], [7.1, 8.59, 2.88], [4.92, 2.16, 4.82], [7.32, 2.41, 9.03], [5.54, 10.77, 2.02], [3.46, 10.22, 6.64], [6.35, 2.16, 0.5], [4.8, 3.44, 9.55], [8.86, 0.99, 10.85], [9.73, 7.81, 2.06], [6.49, 8.02, 9.52], [1.37, 1.04, 6.69]], "Si": [[1.9, 7.72, 2.69], [5.14, 10.51, 6.4], [6.26, 3.73, 8.68], [5.0, 2.37, 6.53], [5.05, 3.34, 0.17], [5.26, 6.01, 2.62], [8.48, 7.59, 3.28], [1.64, 6.78, 0.49], [9.77, 2.42, 2.48], [9.09, 4.5, 1.42], [6.46, 2.03, 3.96], [10.32, 0.94, 0.78], [1.49, 4.08, 1.68], [10.79, 9.18, 1.8], [1.46, 8.3, 8.75], [3.38, 2.51, 1.65], [6.44, 4.87, 5.79], [4.09, 7.83, 3.56], [0.9, 2.14, 3.07], [8.47, 5.28, 9.8], [3.23, 3.48, 8.82], [11.09, 10.83, 9.37], [8.41, 10.53, 10.3], [5.62, 1.45, 1.9], [8.84, 0.16, 3.01], [4.18, 10.1, 2.81], [1.34, 10.93, 3.41], [0.71, 3.76, 10.57], [7.42, 7.91, 10.96], [5.69, 6.53, 9.19], [7.07, 9.07, 8.27], [3.34, 1.86, 4.06], [2.88, 8.69, 6.1], [2.19, 1.39, 10.88], [3.34, 9.17, 10.88], [5.5, 7.54, 6.41], [8.44, 7.25, 6.28], [7.81, 2.36, 10.69], [10.22, 6.61, 0.85], [7.93, 3.73, 4.51], [0.29, 0.92, 5.26], [1.03, 5.66, 3.39], [3.6, 0.07, 9.66], [2.25, 2.43, 6.09], [2.34, 11.06, 7.66], [7.6, 5.45, 2.96], [7.13, 10.05, 1.97], [0.03, 6.59, 6.9], [9.05, 9.92, 5.05], [7.21, 1.0, 8.01], [9.65, 8.09, 9.03], [3.22, 6.17, 7.46], [9.98, 2.88, 5.5]]}}, "density": {"method": "It's an input.", "g_per_cm3": 2.5}, "pressure": {"method": "The static pressure at that density, in r²SCAN+rVV10 by our DFT code.", "known_error": "It was within 1.5 GPa of VASP's in 19 films. It depends on the quench, and isn't a prediction of a deposited film's stress.", "gpa": 1.4}, "thermal_conductivity": {"method": "Calculated by the harmonic theory of Allen and Feldman, in r²SCAN+rVV10 without spin, by our plane-wave PAW DFT code. That relaxed the cell's atoms again at its volume, to 0.003 eV/Å, and found its force constants by perturbation theory, at 500 eV and the k-point (¼, ¼, ¼). They were interpolated to 4×4×4 wavevectors, with the long-ranged forces of the Born charges. A mode's diffusivity sums its couplings to the others by the heat flux, and we gave that sum's delta function a Gaussian's standard deviation of 1.5 meV, which is four spacings of the lower half of the modes. The modes have Bose–Einstein statistics, and the structure is frozen at every temperature. Anharmonicity, the long free paths of sound waves, any electrons' heat and a film's interfaces are left out.", "known_error": "It failed its check, and can read far too low. For 17 films of silicon nitride, silicon and carbon at room temperature, it gave a median 0.7 of the measured value, and 0.4 to 1.0 for eight in ten. It told them apart no better than one constant does. Hydrogenated silicon came out at a third of the measured value, and a bulk diamond-like carbon at under a tenth. Three carbon films read 0.8 to 1.5 at room temperature, and 0.4 to 0.9 at 100 K.", "cautions": ["Some of these results are doubtful; see the notes after them."], "at_300_k_w_per_m_k": 0.872, "along_x_y_and_z_at_300_k_w_per_m_k": [0.863, 0.987, 0.767], "by_temperature_w_per_m_k": {"100 K": 0.402, "150 K": 0.588, "200 K": 0.716, "250 K": 0.806, "300 K": 0.872, "400 K": 0.96, "500 K": 1.01, "600 K": 1.04}, "notes_on_the_results": {"cautions": ["In this cell, halving or doubling the Gaussian changes the value at 100 K by 13%."]}}, "dielectric_response": {"method": "Perturbation theory in r²SCAN+rVV10 by our DFT code, on a shifted 2×2×2 mesh, with the ions' part from the harmonic modes at Γ. One soft mode can dominate that part in a cell.", "known_error": "These weren't checked against measurements, and defect levels in a quenched cell's gap can inflate them. In 16 cells the electronic constant was a median 7% above that of a method in VASP, and the static one 11%.", "electronic_dielectric_constant": 6.98, "static_dielectric_constant": 11.5, "mean_born_charges_e": {"H": -0.38, "N": -2.83, "Si": 2.26}}, "run_times": ["r²SCAN+rVV10 relaxation, perturbation theory with a field and Allen–Feldman sums in our DFT code (123 atoms): 951 s on 16 vCPUs (AMD EPYC)."]}